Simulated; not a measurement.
{"formula": "HAs2PO6", "space_group": "P2_1/c", "property": "one free layer's structure and bands, and the energy to peel it off the crystal", "method": {"name": "r²SCAN+rVV10, with HSE06 for the gap that is marked so", "program": "dft", "known_error": "In our tests its exfoliation energies lay within the wide scatter of measurements for three crystals and 35% under the one measurement for a fourth, the gaps of 11 monolayers were on average a fifth narrower than tunnelling spectra give on a substrate (which itself narrows them), and the ionisation energies of three dichalcogenides were within 0.15 eV of the usual values on a substrate, so that with the narrow gaps their affinities came out 0.4 to 0.6 eV too large, while wide-gap BN's ionisation energy was 1.5 eV too small. Those tests were all without HSE06."}, "notes": ["X lies along the layer's a, and Y along its b.", "The layer's values leave out spin–orbit coupling.", "The shortest contact between the crystal's layers is O–O.", "The layer was relaxed with about 14 Å of vacuum between its images, keeping its symmetry, and wasn't tested for distortions or unstable vibrations. Its cell is converged to about 0.3% by its stress, with any steps made between relaxations in fixed cells.", "The space group and the ground state are the bulk crystal's, as are the sizes of the errors in the later notes, though their warnings about the method hold for the layer too.", "The remaining notes are on the crystal's structure and ground state.", "The gap in r²SCAN+rVV10 is typically 20 to 30% too narrow, by our tests."], "caution": "Some of these results are doubtful; see the notes after them.", "structure": {"free_layer": {"layer_group_in_its_standard_setting": "p2_111", "cell": {"a": 4.901, "b": 9.602, "gamma": 90.0}, "columns": ["element", "x", "y", "height_Å"], "atoms": [["H", 0.3728, 0.55, -0.184], ["H", 0.6272, 0.05, 0.184], ["As", 0.8172, 0.3765, -1.346], ["As", 0.5266, 0.8764, -1.323], ["As", 0.4734, 0.3764, 1.323], ["As", 0.1828, 0.8765, 1.346], ["P", 0.3137, 0.18, -1.349], ["P", 0.6863, 0.68, 1.349], ["O", 0.3716, 0.0413, -2.073], ["O", 0.5055, 0.2932, -1.986], ["O", 0.0177, 0.2216, -1.759], ["O", 0.2248, 0.8395, -0.367], ["O", 0.6524, 0.6679, -0.14], ["O", 0.7228, 0.9642, -0.082], ["O", 0.2772, 0.4642, 0.082], ["O", 0.3476, 0.1679, 0.14], ["O", 0.7752, 0.3395, 0.367], ["O", 0.9823, 0.7216, 1.759], ["O", 0.4945, 0.7932, 1.986], ["O", 0.6284, 0.5413, 2.073]], "relaxed_in": "r²SCAN+rVV10"}, "bulk_crystal": {"cell": {"a": 4.91, "b": 9.443, "c": 12.59, "beta": 113.31}, "sites": [["H", "4e", 0.1471, 0.1139, 0.263], ["As", "4e", 0.0977, 0.0576, 0.8738], ["As", "4e", 0.2323, 0.0441, 0.6486], ["P", "4e", 0.2868, 0.7549, 0.364], ["O", "4e", -0.1432, 0.1277, 0.587], ["O", "4e", -0.1255, 0.2318, 0.2642], ["O", "4e", 0.2139, 0.4711, 0.7347], ["O", "4e", 0.3022, 0.6179, 0.4338], ["O", "4e", 0.3222, 0.0927, 0.7938], ["O", "4e", 0.6159, 0.7997, 0.3965]], "relaxed_in": "r²SCAN+rVV10", "starting_structure": "a calculated one from the Materials Project"}}, "values": {"exfoliation_energy_meV_per_Å2": 13.7, "exfoliation_energy_meV_per_atom": 32, "layer_band_gap_eV": 5.16, "layer_gap_is_direct": false, "layer_least_direct_gap_eV": 5.37, "layer_valence_top_at": "Γ", "layer_conduction_bottom_at": "X", "layer_band_gap_hse06_eV": 6.02, "layer_ionisation_energy_eV": 7.29, "layer_electron_affinity_eV": 2.14, "layer_magnetic_order": "none", "layer_thickness_between_outermost_nuclei_Å": 4.15, "layer_strain_when_freed_percent": {"least": -0.2, "greatest": 1.7}, "layer_spacing_in_the_crystal_Å": 5.78, "shortest_contact_between_layers_Å": 2.99}, "ground_state": {"method": "r²SCAN+rVV10", "program": "dft", "energy_above_hull_meV_per_atom": 49, "magnetic_order": "none"}, "notes_on_the_results": {"notes": ["Where the edges lie is less sure than the gap, since other valleys may come close.", "In HSE06, by the DFT code, at the same positions and without spin–orbit coupling, the layer's gap is 6.02 eV, indirect by 0.29 eV. The crystal's gap in HSE06 is 5.44 eV.", "The remaining notes are on the crystal's structure and ground state.", "The crystal's relaxation moved far from the starting structure."]}, "run_times": {"this_property": ["r²SCAN+rVV10 single point, 8 runs (40 atoms, 45 k-points): 25 to 42 s each on 16 vCPUs (Intel Xeon), summing to 4.3 min.", "r²SCAN+rVV10 single point, 2 runs (20 atoms, 15 k-points, cell with vacuum): 34 to 35 s each on 4 vCPUs (Intel Xeon).", "r²SCAN+rVV10 relaxation in a fixed cell, 7 runs: from 17 s (20 atoms, 15 k-points, cell with vacuum, 6 steps) to 2.8 min (40 atoms, 45 k-points, 12 steps) on 16 vCPUs (Intel Xeon), summing to 7.0 min.", "r²SCAN+rVV10 single point with band energies, 2 runs (20 atoms, 15 k-points, cell with vacuum): 29 s (bands at 45 k-points) and 58 s (bands at 27 k-points) on 16 vCPUs (Intel Xeon).", "HSE06 single point with band energies (20 atoms, 8 k-points, bands at 2 k-points, cell with vacuum): 24 s on 32 vCPUs (Intel Xeon).", "HSE06 single point with band energies (40 atoms, 12 k-points, bands at 3 k-points): 46 s on 16 vCPUs (Intel Xeon).", "Together these used 3.9 vCPU-hours."]}}